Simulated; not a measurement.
{"formula": "CaTi5O11", "space_group": "Pnma", "property": "thermal expansion", "method": {"name": "the quasi-harmonic approximation to first order (Grüneisen's relation), by finite displacements in r²SCAN", "program": "The DFT code for the forces and stresses, with our own scripts for the phonons and their sums", "known_error": "In our test of r²SCAN on 31 insulators without moments, mostly simple and all bonded in three dimensions, which left out unsettled results, the mean coefficient near 300 K was typically 9% from the measured one, and nine in ten were within 20%."}, "notes": ["Wavevectors q are in the reciprocal axes of the conventional cell.", "The remaining notes are on the crystal's structure and ground state.", "In a wide-gap oxide of Ti, V, Nb, Ta, Mo or W, the gap in r²SCAN is typically 0 to 15% below the measured edge of absorption, by our tests."], "values": {"mean_linear_expansion_at_300_K_1e-6_per_K": null}, "structure": {"cell": {"a": 12.047, "b": 17.791, "c": 3.767}, "sites": [["Ca", "4c", 0.1191, 0.25, 0.0066], ["Ti", "4c", 0.4067, 0.25, 0.9729], ["Ti", "8d", 0.0668, 0.0775, 0.5004], ["Ti", "8d", 0.2283, 0.5752, 0.5007], ["O", "4c", 0.4235, 0.25, 0.5015], ["O", "8d", 0.0456, 0.1779, 0.5013], ["O", "8d", 0.0793, 0.5452, 0.5003], ["O", "8d", 0.1063, 0.0765, 0.0007], ["O", "8d", 0.2097, 0.675, 0.4993], ["O", "8d", 0.2403, 0.0544, 0.5006]], "relaxed_in": "r²SCAN", "starting_structure": "a calculated one from the Materials Cloud three-dimensional crystals database, as copied in the data set Massive Atomic Diversity"}, "ground_state": {"method": "r²SCAN", "program": "dft", "energy_above_hull_meV_per_atom": 1, "magnetic_order": "none"}, "notes_on_the_results": {"notes": ["The expansion isn't settled, since its modes vary too much over the zone: a set of wavevectors and a finer one give mean linear coefficients of 4.4 and 5.0 × 10⁻⁶/K, and differ by up to 2.4 along an axis. The numbers that follow may be far off, and aren't counted as results. The phonons are frozen waves at 3 special wavevectors, in supercells of up to 272 atoms, with the crystal pulled and pushed by up to 0.8%. As a check, a set that samples the zone more coarsely (2 special wavevectors, in supercells of up to 136 atoms) gives a mean coefficient of 4.4 × 10⁻⁶/K and a mean Grüneisen parameter of 0.89, both at 300 K. Along an axis the two sets' coefficients differ by up to 2.4 × 10⁻⁶/K. Both sets were chosen from the lattice alone, since none of the learned potentials could guide the choice.", "At 300 K the mean linear coefficient is 5.0 × 10⁻⁶/K: 8.7 along a, 6.4 along b and 0.0 along c. The mean coefficient is 3.7 at 200 K, 5.8 at 400 K, 6.2 at 500 K, 6.6 at 700 K, 6.8 at 1000 K and 6.9 at 1300 K, and averages 6.3 from 300 to 1000 K. The modes and the stiffness are kept as at 0 K, so above 300 K a real crystal's coefficient usually rises further than these do. At 100 K these wavevectors give 1.4, which may be far off, since they stand poorly for the lowest modes.", "At 300 K the coefficient is the mean Grüneisen parameter, 1.01, times the heat capacity, 2.60 J/(K cm³), over three times the bulk modulus, 173.5 GPa by Reuss's bound, all at the volume that zero-point motion gives at 0 K. The first two multiply to the thermal pressure coefficient, by which the pressure rises at fixed volume: 2.62 MPa/K. The full quasi-harmonic approximation, which lets the crystal soften as it swells and here, as a simplification, takes each frequency as a straight line in the strain, gives 5.2 × 10⁻⁶/K, and in insulators tends to overshoot.", "The lowest third of the modes, at 177 cm⁻¹ on average and with 48% of their kinetic energy on O, have a Grüneisen parameter of 0.66, and add 1.4 × 10⁻⁶/K to the mean coefficient. For the middle third (342 cm⁻¹, 67% on O) those are 1.25 and 2.2, and for the highest (622 cm⁻¹, 80% on O) 1.26 and 1.4. In the coarser set of wavevectors the parameters differ from these by up to 0.22, and the frequencies by up to 2%. Modes with a negative Grüneisen parameter cancel 11% of what the rest adds. In the coarser set that share is 21%.", "If the cell were held, the thermal pressure would grow by 3.15 along a, 2.74 along b and 1.89 along c, in MPa/K. The compliances that turn that into strain, at the volume of 0 K, are S₁₁ = 5.14, S₂₂ = 4.82, S₃₃ = 4.57, S₁₂ = −1.50, S₁₃ = −1.80 and S₂₃ = −1.09 per TPa.", "Zero-point motion changes the static crystal's volume by +0.64%, and warming to 300 K by a further +0.22%, which makes 11.98 Å³ per atom. That takes the bulk modulus from the static crystal's 177.9 GPa to 171.9. The heat capacity at 300 K is 18.7 J/(K·mol of atoms) at constant volume, and 18.8 at constant pressure.", "The calculated modes' frequencies follow, in cm⁻¹ at the volume of 0 K, with each one's Grüneisen parameter under an even pressure in brackets. At q = (0, 1/2, 0), which stands for 25.0% of the zone: 2 × 39 (1.55), 2 × 40 (−0.02), 2 × 77 (2.05), 2 × 94 (−1.72), 2 × 98 (3.32), 2 × 107 (−1.12), 2 × 107 (0.67), 2 × 109 (−0.47), 2 × 111 (1.89), 2 × 123 (−0.57), 2 × 125 (−1.94), 2 × 137 (0.36), 2 × 139 (−0.33), 2 × 145 (0.89), 2 × 152 (0.79), 2 × 159 (0.81), 2 × 171 (1.78), 2 × 171 (1.30), 2 × 177 (2.20), 2 × 184 (2.14), 2 × 184 (1.48), 2 × 189 (1.21), 2 × 190 (1.29), 2 × 195 (1.64), 2 × 198 (0.62), 2 × 201 (2.43), 2 × 205 (−1.85), 2 × 206 (1.15), 2 × 212 (1.89), 2 × 213 (−1.02), 2 × 224 (1.54), 2 × 232 (1.80), 2 × 249 (0.41), 2 × 253 (−0.64), 2 × 254 (−0.63), 2 × 258 (1.02), 2 × 261 (1.08), 2 × 262 (−0.30), 2 × 263 (0.07), 2 × 266 (−0.71), 2 × 272 (−1.16), 2 × 275 (−1.25), 2 × 277 (0.46), 2 × 285 (1.45), 2 × 291 (1.20), 2 × 297 (1.35), 2 × 298 (1.47), 2 × 304 (0.96), 2 × 312 (0.97), 2 × 318 (1.02), 2 × 320 (0.76), 2 × 321 (0.69), 2 × 326 (1.09), 2 × 326 (1.21), 2 × 328 (1.09), 2 × 338 (1.03), 2 × 350 (0.65), 2 × 357 (0.84), 2 × 360 (1.44), 2 × 364 (1.07), 2 × 377 (1.53), 2 × 378 (0.96), 2 × 384 (1.22), 2 × 392 (1.64), 2 × 393 (1.06), 2 × 421 (1.33), 2 × 425 (3.62), 2 × 429 (3.52), 2 × 437 (1.63), 2 × 440 (1.19), 2 × 450 (1.18), 2 × 455 (1.11), 2 × 464 (0.85), 2 × 465 (3.08), 2 × 465 (3.07), 2 × 473 (0.73), 2 × 486 (1.12), 2 × 497 (1.00), 2 × 500 (0.83), 2 × 504 (0.98), 2 × 524 (−0.81), 2 × 524 (−0.86), 2 × 534 (0.67), 2 × 540 (1.01), 2 × 578 (1.12), 2 × 590 (1.16), 2 × 604 (1.81), 2 × 605 (1.81), 2 × 609 (1.62), 2 × 626 (1.53), 4 × 641 (1.72), 2 × 678 (1.44), 2 × 691 (1.07), 2 × 725 (1.24), 2 × 755 (1.24), 2 × 788 (1.31), 2 × 844 (1.07), 2 × 853 (1.27), 2 × 884 (0.94), 2 × 903 (1.02), 2 × 903 (1.08). At q = (0, 1/2, 1/4), which stands for 50.0% of the zone: 2 × 89 (1.26), 2 × 91 (0.25), 2 × 97 (1.50), 2 × 106 (2.00), 2 × 108 (1.91), 2 × 128 (0.12), 2 × 133 (1.08), 2 × 134 (−0.35), 2 × 146 (−0.20), 2 × 153 (1.18), 2 × 155 (1.74), 2 × 159 (1.55), 2 × 164 (1.14), 2 × 167 (1.59), 2 × 175 (0.65), 2 × 177 (−0.12), 2 × 183 (−0.32), 2 × 185 (−0.45), 2 × 188 (−0.13), 2 × 193 (1.23), 2 × 204 (0.36), 2 × 209 (1.45), 2 × 212 (0.77), 2 × 217 (0.96), 2 × 221 (0.80), 2 × 226 (1.33), 2 × 226 (1.24), 2 × 228 (1.03), 2 × 236 (0.47), 2 × 241 (0.86), 2 × 244 (1.39), 2 × 248 (1.22), 2 × 254 (0.87), 2 × 256 (1.34), 2 × 257 (1.50), 2 × 269 (1.29), 2 × 274 (1.77), 2 × 277 (1.66), 2 × 283 (1.51), 2 × 288 (2.06), 2 × 292 (1.78), 2 × 298 (1.47), 2 × 299 (2.07), 2 × 302 (1.68), 2 × 304 (1.13), 2 × 309 (2.07), 2 × 311 (2.03), 2 × 316 (1.12), 2 × 327 (0.77), 2 × 330 (1.23), 2 × 338 (1.47), 2 × 340 (1.31), 2 × 344 (0.81), 2 × 358 (0.82), 2 × 359 (1.04), 2 × 363 (0.80), 2 × 365 (1.23), 2 × 370 (1.13), 2 × 374 (1.15), 2 × 374 (1.27), 2 × 380 (1.44), 2 × 390 (0.88), 2 × 396 (1.10), 2 × 399 (0.97), 2 × 406 (1.03), 2 × 421 (1.33), 2 × 427 (1.23), 2 × 428 (1.11), 2 × 433 (1.01), 2 × 443 (0.93), 2 × 451 (1.06), 2 × 455 (1.17), 2 × 474 (1.12), 2 × 478 (0.88), 2 × 486 (1.01), 2 × 487 (0.98), 2 × 493 (0.96), 2 × 499 (0.99), 2 × 508 (1.06), 2 × 520 (1.05), 2 × 523 (2.38), 2 × 562 (1.55), 2 × 565 (1.95), 2 × 592 (1.67), 2 × 594 (1.85), 2 × 603 (1.21), 2 × 613 (1.80), 2 × 617 (1.38), 2 × 625 (1.96), 2 × 627 (0.56), 2 × 678 (1.45), 2 × 701 (1.39), 2 × 730 (1.27), 2 × 735 (1.27), 2 × 766 (1.22), 2 × 789 (1.27), 2 × 808 (1.32), 2 × 840 (1.16), 2 × 849 (1.32), 2 × 867 (1.03), 2 × 890 (0.95), 2 × 905 (0.82). At q = (0, 1/2, 1/2), which stands for 25.0% of the zone: 2 × 60 (−11), 2 × 64 (−9.44), 2 × 107 (3.30), 2 × 110 (3.02), 2 × 137 (1.51), 2 × 147 (0.80), 2 × 148 (0.17), 2 × 149 (0.16), 2 × 151 (−0.30), 2 × 156 (−0.32), 2 × 165 (1.12), 2 × 169 (0.01), 2 × 173 (−0.47), 2 × 175 (0.22), 2 × 178 (1.47), 2 × 179 (0.92), 2 × 191 (−0.69), 2 × 192 (−0.25), 2 × 203 (1.21), 2 × 205 (1.14), 2 × 215 (0.94), 2 × 218 (0.21), 2 × 219 (1.46), 2 × 220 (0.78), 2 × 228 (1.55), 2 × 232 (1.15), 2 × 233 (0.85), 2 × 236 (0.56), 2 × 238 (0.87), 2 × 239 (1.25), 2 × 248 (2.00), 2 × 252 (1.61), 2 × 259 (1.85), 2 × 261 (1.66), 2 × 272 (1.57), 2 × 276 (1.50), 2 × 287 (1.34), 2 × 291 (1.30), 2 × 305 (0.99), 2 × 307 (0.91), 2 × 321 (1.11), 2 × 321 (1.18), 2 × 327 (1.50), 2 × 328 (1.48), 2 × 336 (1.63), 2 × 336 (1.59), 2 × 344 (1.81), 2 × 346 (1.70), 2 × 348 (1.92), 2 × 351 (1.68), 2 × 360 (1.57), 2 × 361 (1.60), 2 × 364 (1.80), 2 × 366 (1.64), 2 × 374 (0.65), 2 × 374 (0.70), 2 × 389 (1.16), 2 × 392 (0.98), 2 × 392 (1.45), 2 × 396 (1.47), 2 × 403 (1.35), 2 × 406 (1.20), 2 × 415 (1.79), 2 × 416 (1.18), 2 × 425 (1.04), 2 × 430 (1.19), 2 × 431 (1.07), 2 × 432 (0.97), 2 × 452 (1.30), 2 × 457 (1.34), 2 × 468 (0.96), 2 × 469 (0.96), 2 × 473 (1.14), 2 × 476 (0.99), 2 × 480 (1.35), 2 × 483 (1.21), 2 × 509 (1.04), 2 × 511 (1.05), 2 × 526 (0.94), 2 × 530 (1.02), 2 × 570 (1.46), 2 × 570 (1.45), 4 × 578 (2.26), 4 × 602 (1.91), 4 × 625 (2.02), 2 × 649 (0.76), 2 × 653 (0.74), 2 × 676 (1.50), 2 × 677 (1.48), 2 × 758 (1.29), 2 × 759 (1.30), 2 × 797 (1.17), 2 × 798 (1.16), 4 × 823 (1.28), 4 × 829 (1.30), 2 × 897 (0.60), 2 × 899 (0.57).", "In DFT the crystal has no imaginary mode at the wavevectors that were calculated for these numbers, at the volume that it has at rest. But in the learned potentials PET-OMAD, PET-MAD and PET-OMat, which relax the structure in place of DFT, the crystal has modes that are very soft or change very steeply with strain in PET-OMAD, and has imaginary modes of 59i and 36i cm⁻¹ at rest or under a slight strain in PET-MAD and PET-OMat. None of the distortions that DFT tried, which a separate search in learned potentials chose and which were frozen in with nothing relaxed, lowers its energy by as much as 0.3 meV per atom. If it has a very soft mode after all, so few wavevectors miss what that adds. Left out are defects, melting and other changes of phase, and any anharmonicity beyond the modes' shift with strain.", "A separate calculation of its harmonic spectrum, by frozen waves, found no imaginary mode at its own wavevectors."]}, "run_times": {"this_property": ["The learned potential PET-OMAD, relaxation, and quasi-harmonic phonons in supercells (68-atom unit cell): 25 min on 16 vCPUs (AMD EPYC).", "The learned potential PET-MAD, relaxation, and quasi-harmonic phonons in supercells (68-atom unit cell): 26 min on 16 vCPUs (AMD EPYC).", "The learned potential PET-OMat, relaxation, and quasi-harmonic phonons in supercells (68-atom unit cell): 20 min on 16 vCPUs (Intel Xeon).", "The learned potential PET-MAD, search for soft phonons and shears in small supercells, with nothing relaxed (68-atom unit cell, 8 irreducible q-points): 4.7 min on 4 vCPUs (AMD EPYC).", "The learned potential PET-OMat, search for soft phonons and shears in small supercells, with nothing relaxed (68-atom unit cell, 8 irreducible q-points): 3.8 min on 4 vCPUs (AMD EPYC).", "r²SCAN single point, 541 runs: from 16 s (68 atoms, 32 k-points) to 10 min (272 atoms, 8 k-points) on 16 vCPUs, summing to 21 h.", "Together these used 361 vCPU-hours."]}}